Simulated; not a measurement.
{"formula": "Sr3V2O8", "space_group": "R-3m", "property": "lattice thermal conductivity", "of": {"temperature_K": 300}, "method": {"name": "harmonic phonons by finite displacements in r²SCAN", "program": "Our DFT code for the forces and phonopy 4.13 for the interpolation, with our own scripts for the force constants and sums", "known_error": "In our tests of r²SCAN, 11 of 136 crystals with a measured structure had an imaginary mode, and in 7 crystals whose lowest mode was at 20i to 73i cm⁻¹, VASP's lay within 9 cm⁻¹ of it."}, "notes": ["The remaining notes are on the crystal's structure and ground state.", "In our tests on thirteen oxides of pentavalent V, the gap in r²SCAN was from 13% narrower than the measured one to 30% wider, and more often wider."], "caution": "Some of these results are doubtful; see the notes after them.", "values": {"conductivity_W_per_m_K": null}, "structure": {"cell": {"a": 5.609, "c": 20.119}, "sites": [["Sr", "3a", 0, 0, 0], ["Sr", "6c", 0, 0, 0.202], ["V", "6c", 0, 0, 0.4061], ["O", "6c", 0, 0, 0.3219], ["O", "18h", 0.1659, 0.8341, 0.5652]], "relaxed_in": "r²SCAN", "starting_structure": "a calculated one from the Open Quantum Materials Database"}, "ground_state": {"method": "r²SCAN", "program": "our DFT code", "energy_above_hull_meV_per_atom": 0, "magnetic_order": "none"}, "notes_on_the_results": {"notes": ["No conductivity was calculated, since the Boltzmann equation needs every phonon to be real.", "There are imaginary modes at 4 of the 4 wavevectors that were calculated. The lowest calculated mode is 67i cm⁻¹ at Γ. It has 100% of its kinetic energy on O, and moves the atoms mostly perpendicular to c. O moves furthest. So the crystal would distort at 0 K, unless zero-point motion prevents it. Heat can make such a structure stable, which harmonic phonons can't show.", "The remaining notes are on the crystal's structure and ground state.", "The crystal's relaxation began in space group C2 with 13 atoms in the primitive cell, and ended within 0.03 Å of the higher symmetry of space group R-3m."]}, "run_times": {"this_property": ["Our DFT code, r²SCAN single point, 13 runs (13 atoms, 4×4×4 k-mesh): 10 to 19 s each on 4 vCPUs (AMD EPYC), summing to 3.5 min.", "Our DFT code, r²SCAN single point, 32 runs (26 atoms, 32 k-points): 11 to 24 s each on 16 vCPUs (AMD EPYC), summing to 7.7 min.", "Our DFT code, r²SCAN DFPT permittivity and Born charges with their ground state (13 atoms, 48 k-points, further k-points of its own for the field's response): 13 s on 16 vCPUs (AMD EPYC).", "phonopy, phonon spectrum and thermal properties from given force constants (13 atoms): 6 s on 4 vCPUs (AMD EPYC).", "phonopy, phonon density of states from given force constants (13 atoms): 4 s on 4 vCPUs (AMD EPYC).", "Together these used 2.4 vCPU-hours."]}}